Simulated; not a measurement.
{"formula": "KGe", "space_group": "I4_1/acd", "property": "band gap under pressure", "method": {"name": "r²SCAN, from cells of slightly less and more volume with the shape and atoms relaxed, at 0 K", "program": "dft", "known_error": "In our tests of r²SCAN on nine mostly stiff crystals without moments, the gap's dE/d ln V was on average 1.0 eV from the measured one and its dE/dP 7 meV per GPa, though a soft crystal's error per GPa can be many times that."}, "notes": ["The remaining notes are on the crystal's structure and ground state.", "A real form can lie above another if it is made at high pressure or temperature. DFT can also misrank two forms, as r²SCAN puts rutile above anatase, and hcp Co above bcc.", "The gap in r²SCAN is typically 20 to 30% too narrow, by our tests."], "caution": "The crystal's structure or ground state is in some doubt; see the notes after the results.", "values": {"gap_slope_with_pressure_meV_per_GPa": 98.5, "gap_slope_with_log_volume_eV": -1.73, "least_direct_gap_slope_with_log_volume_eV": -1.96, "hydrostatic_bulk_modulus_GPa": 17.5}, "structure": {"origin_choice": 2, "cell": {"a": 10.717, "c": 17.425}, "sites": [["K", "16e", 0.1404, 0, 0.25], ["K", "16f", 0.1222, 0.3722, 0.125], ["Ge", "32g", 0.0627, 0.1474, 0.4268]], "relaxed_in": "r²SCAN", "starting_structure": "a calculated one from the Materials Project"}, "ground_state": {"method": "r²SCAN", "program": "dft", "energy_above_hull_meV_per_atom": 10, "band_gap_eV": 1.31, "magnetic_order": "none"}, "notes_on_the_results": {"notes": ["With 2% less and more volume (steps of 0.02 in ln V), and the shape and atoms relaxed, the pressure changes by +0.37 and −0.33 GPa, which is a bulk modulus of 17.5 GPa. Each 1% of volume changes a by 0.36% and c by 0.29%.", "The r²SCAN gap changes by +35 meV when squeezed and by −34 meV when stretched, so dE/d ln V is −1.73 eV and dE/dP is 98.5 meV per GPa.", "The least direct gap changes by +39 meV when squeezed and by −39 meV when stretched, so its dE/d ln V is −1.96 eV and its dE/dP is 111.8 meV per GPa.", "The remaining notes are on the crystal's structure and ground state.", "The crystal lies 10 meV per atom above another structure of this formula, a measured one (COD 8102917) in space group P-43n."]}, "run_times": {"this_property": ["r²SCAN relaxation in a fixed cell, 5 runs (32 atoms, 75 k-points): from 11 s (1 step) to 51 s (3 steps) on 16 vCPUs, summing to 2.5 min.", "r²SCAN single point with band energies, 3 runs (32 atoms, 16 k-points, bands at 27 k-points): 39 to 50 s each on 16 vCPUs (Intel Xeon), summing to 2.2 min.", "Together these used 75 vCPU-minutes."]}}